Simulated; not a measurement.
{"formula": "Sc3Sn7", "space_group": "Cmmm", "property": "relaxed structure and formation energy", "method": {"name": "r²SCAN", "program": "dft", "known_error": "On alloys and other crystals with few anions or none in our tests, it missed measured formation enthalpies by 0.05 eV per atom and volumes by 1.5% on average. Its competing phases and elements may have used any of our builds. Put on one zero, their energies agreed within 0.13 meV per atom in nine of ten, but about one magnetic run in fifty ended in another state."}, "notes": ["A learned potential took the relaxation's first steps, and DFT finished it. No distortion of lower symmetry was looked for, except any that an order of spins or orbitals brings, so the crystal may be unstable against one.", "The values with spin–orbit coupling rest on a further run, with no atom moved. All the others leave it out.", "The hull is built from a list of measured and predicted phases of these elements, in the same method. Most of those were relaxed by a learned potential and then loosely by DFT, which in a few left the potential's cell as it was.", "In our tests the cohesive energies of 22 transition metals missed by 0.4 eV per atom on average, and a compound carries its elements' errors in proportion.", "The states at the Fermi level are averaged over about 0.1 eV.", "A label such as Sc1 counts that element's sites, in the structure's order.", "The formation energy is relative to hcp Sc (ferromagnetic in r²SCAN, unlike the real metal; the moments lower that metal by about 40 meV per Sc atom) and grey Sn.", "r²SCAN puts grey tin, the reference for Sn, about 0.1 eV per atom too far below white tin, the metal (against the real difference in Mehl et al., arXiv:2010.07168). So a metal's formation energy can be about 0.1 eV too high for each Sn atom, as our fit to measured intermetallics also finds, with a wide scatter. That changes its energy above the hull only where elemental Sn is a competing phase."], "values": {"formation_energy_eV_per_atom": -0.349, "energy_above_hull_meV_per_atom": 77, "cohesive_energy_eV_per_atom": 3.84, "band_gap_eV": 0.0, "states_at_fermi_level_per_eV_per_atom": 0.37, "unenhanced_sommerfeld_coefficient_mJ_per_K2_per_mol_of_atoms": 0.88, "density_g_per_cm3": 6.7, "volume_Å3_per_atom": 23.94, "magnetic_order": "none", "formation_energy_with_spin_orbit_eV_per_atom": -0.348, "band_gap_with_spin_orbit_eV": 0.0, "states_at_fermi_level_with_spin_orbit_per_eV_per_atom": 0.37, "dimensions_of_bonding": 3, "is_polar": false, "nearest_neighbours_Å": {"Sn–Sn": 2.95, "Sc–Sn": 3.05}, "neighbours": {"Sc1": "12 Sn (4 at 3.05, 4 at 3.32 and 4 at 3.33 Å) [cuboctahedron]", "Sc2": "10 Sn at 3.10 to 3.35 Å and 2 Sc at 3.80 Å", "Sn1": "4 Sc at 3.05 Å and 8 Sn (4 at 3.32 and 4 at 3.33 Å) [cuboctahedron]", "Sn2": "8 Sn (4 at 3.05, 2 at 3.32 and 2 at 3.61 Å) and 4 Sc (2 at 3.18 and 2 at 3.32 Å) [cuboctahedron]", "Sn3": "8 Sn (4 at 3.05, 2 at 3.33 and 2 at 3.61 Å) and 4 Sc (2 at 3.17 and 2 at 3.33 Å) [cuboctahedron]", "Sn4": "6 Sn (2 at 2.95 and 4 at 3.61 Å) and 6 Sc (4 at 3.10 and 2 at 3.35 Å) [distorted cuboctahedron]"}, "lowest_mixture_of_other_formulas": [{"formula": "ScSn2", "space_group": "I4_1/amd", "share_of_atoms": 0.9, "formation_energy_eV_per_atom": -0.473, "structure_is_from": "the Materials Project"}, {"formula": "Sn", "share_of_atoms": 0.1}], "energy_above_that_mixture_meV_per_atom": 77}, "structure": {"cell": {"a": 4.317, "b": 25.698, "c": 4.317}, "sites": [["Sc", "2a", 0, 0, 0], ["Sc", "4i", 0, 0.1891, 0], ["Sn", "2c", 0.5, 0, 0.5], ["Sn", "4i", 0, 0.4018, 0], ["Sn", "4j", 0, 0.0986, 0.5], ["Sn", "4j", 0, 0.289, 0.5]], "relaxed_in": "r²SCAN", "before_relaxation": {"source": "a calculated one from the Open Quantum Materials Database", "space_group": "Cmmm", "cell": {"a": 4.378, "b": 25.265, "c": 4.364}, "sites": [["Sc", "2a", 0, 0, 0], ["Sc", "4i", 0, 0.1894, 0], ["Sn", "2c", 0.5, 0, 0.5], ["Sn", "4i", 0, 0.4019, 0], ["Sn", "4j", 0, 0.0984, 0.5], ["Sn", "4j", 0, 0.2903, 0.5]]}}, "notes_on_the_results": {"notes": ["Another structure of this formula, one from OQMD in space group Cmmm too but with its atoms arranged differently, lies 33 meV per atom below the crystal. That structure has a formation energy of −0.382 eV per atom and 23.7 Å³ per atom, and is listed with 10 atoms in its primitive cell. On its own mesh of k-points, that structure's gap is zero in r²SCAN.", "No lower state came from starting with parallel spins."]}, "run_times": {"relaxation_and_ground_state": ["The learned potential PET-MAD, first guess at the structure, which DFT may not use (10 atoms): 12 s on 4 vCPUs (AMD EPYC).", "r²SCAN single point, 4 runs (10 atoms): from 13 s (160 k-points, light settings) to 20 s (160 k-points, spin-polarised, light settings) on 4 vCPUs (AMD EPYC), summing to 69 s.", "r²SCAN single point (10 atoms, 480 k-points): 10 s on 16 vCPUs (AMD EPYC).", "r²SCAN relaxation, 2 runs (10 atoms, 4 steps): 9 s (243 k-points) and 17 s (480 k-points) on 16 vCPUs (AMD EPYC).", "r²SCAN single point with band energies (10 atoms, 243 k-points, bands at 177 k-points): 12 s on 16 vCPUs (AMD EPYC).", "r²SCAN single point with density of states (10 atoms, 100 k-points, 800-point k-mesh for the density of states): 12 s on 16 vCPUs (AMD EPYC).", "r²SCAN+SOC single point with density of states (10 atoms, 100 k-points, 800-point k-mesh for the density of states): 23 s on 16 vCPUs (AMD EPYC).", "Together these used 28 vCPU-minutes."]}}